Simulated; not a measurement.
{"formula": "Cs2IrF6", "space_group": "P-3m1", "property": "Bader charges", "method": {"name": "r²SCAN, with Bader's analysis of the density", "program": "our DFT code", "known_error": "In our tests on over 100 crystals, our DFT code's and VASP's mean charges of an element differed by 0.01 e in the median, and by about 0.3 e at most, in perchlorates, where our DFT code's match a calculation with all the electrons."}, "notes": ["A Bader charge is not an oxidation state: in a salt it's usually smaller, and in an alloy it also counts how the atoms share the space.", "Our own script averages the atoms' charges, and gives any maximum of the density on a bond between two like atoms of a non-metal or metalloid to those atoms.", "The values leave out spin–orbit coupling.", "The remaining notes are on the crystal's structure and ground state.", "With spin–orbit coupling a gap in r²SCAN is usually too narrow, so it needn't be nearer the real one than the gap without.", "The magnetic orders were compared without spin–orbit coupling, which is strong on Ir, and can change which is lowest.", "r²SCAN can choose the wrong magnetic order, or give one to a crystal that really has none."], "caution": "The crystal's structure or ground state is in some doubt; see the notes after the results.", "values": {"mean_charges_e": {"Cs": 0.94, "Ir": 2.14, "F": -0.67}, "mean_basin_volumes_Å3": {"Cs": 32.9, "Ir": 12.1, "F": 15.1}}, "structure": {"cell": {"a": 6.237, "c": 4.991}, "sites": [["Cs", "2d", "1/3", "2/3", 0.2925], ["Ir", "1a", 0, 0, 0], ["F", "6i", 0.1504, 0.8496, 0.7835]], "relaxed_in": "r²SCAN", "starting_structure": "a measured one from the Crystallography Open Database"}, "ground_state": {"method": "r²SCAN", "program": "our DFT code", "energy_above_hull_meV_per_atom": 0, "magnetic_order": "antiferromagnetic", "kind_of_order_is_decided_in_this_method": false}, "notes_on_the_results": {"notes": ["The remaining notes are on the crystal's structure and ground state.", "The magnetic order is undecided, since the lowest states are too close to rank with confidence.", "The gap depends on the order: in r²SCAN and on the same k-points, another state, with a net moment of 1.0 μB per formula unit, has a gap that is 0.06 eV narrower.", "Without a U, the gap in r²SCAN of a compound with moments on an open d shell can be several times too narrow.", "Spin–orbit coupling takes the ground state's largest spin moment from 0.52 to 0.29 μB."]}, "run_times": {"this_property": ["Our DFT code, r²SCAN single point with Bader charges (18 atoms, 144 k-points, spin-polarised): 21 s on 16 vCPUs (AMD EPYC)."]}}